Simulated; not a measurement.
{"formula": "In7GeIrO8", "space_group": "F-43m", "property": "core-level shift in X-ray photoemission", "of": {"line": "In 3d", "reference": "indium, in space group 139"}, "method": {"name": "r²SCAN without spin–orbit coupling, with a core electron taken out of one atom in a supercell of 68 atoms, and the valence electrons relaxed (ΔSCF). Our own script subtracts the reference crystal's result", "program": "VASP 6.6.1, with our DFT code and pydefect 0.10.1 for a charged supercell's images", "known_error": "In our tests on 16 lines of oxides with a gap, 11 shifts were 0.4 to 1.5 eV above the measured ones, by 1.1 on average, and the others, which were Ti's and those of the narrow-gap Bi₂O₂Se, were up to 0.8 below them."}, "notes": ["The hole leaves the supercell charged. The screening part includes a correction of +0.29 eV for its periodic images, with the electrons' permittivity of 6.9 that our DFT code gives in r²SCAN.", "Counted from the valence band's top, as the known error's measurements of such crystals are too, a shift tells as much of that top as of the atom's charge. Counted from the Fermi level, as most spectra are, the line would lie higher by up to that top's real distance from the conduction band. The top is r²SCAN's, whose error differs between kinds of state, so a small shift between two crystals with unlike tops may be the functional's.", "The sites of In are numbered as the structure lists them, and a value without a site is the mean over its atoms.", "A positive shift is a higher binding energy than the reference's. The initial-state part is from the level's depth in the ground state, and the screening part is positive where the hole is screened less well than in the reference. Satellites, vibrations and surfaces are left out.", "The level's depth is from the crystal's own cell, and the screening part from two runs of the supercell with the same settings, with the hole and without. There the hole's atom is a species of its own, and the others may have softer PAW files.", "The reference was calculated at its measured structure.", "The remaining notes are on the crystal's structure and ground state.", "The gap of an oxide of Zn, Cd, In or tetravalent Sn in r²SCAN is often half the real one."], "structure": {"cell": {"a": 10.162}, "sites": [["In", "4a", 0, 0, 0], ["In", "24g", 0.5007, 0.25, 0.25], ["Ge", "4b", 0.5, 0.5, 0.5], ["Ir", "4c", 0.25, 0.25, 0.25], ["O", "16e", 0.6011, 0.6011, 0.6011], ["O", "16e", 0.8796, 0.8796, 0.8796]], "relaxed_in": "r²SCAN", "starting_structure": "a calculated one from the Materials Project"}, "values": {"binding_energy_from_the_valence_band_top_eV": 443.35, "binding_energy_shift_eV": -0.55, "initial_state_part_eV": -1.69, "screening_part_eV": 1.14, "binding_energy_from_the_valence_band_top_by_site_eV": {"In1": 444.42, "In2": 443.17}, "binding_energy_shift_by_site_eV": {"In1": 0.52, "In2": -0.73}, "initial_state_part_by_site_eV": {"In1": -0.78, "In2": -1.84}, "screening_part_by_site_eV": {"In1": 1.3, "In2": 1.11}, "counted_from": "the valence band's top", "reference_counted_from": "the Fermi level"}, "ground_state": {"method": "r²SCAN", "program": "our DFT code", "energy_above_hull_meV_per_atom": 0, "magnetic_order": "none"}, "run_times": {"this_property": ["Our DFT code, r²SCAN DFPT permittivity and Born charges with their ground state (17 atoms, 5×5×5 k-mesh, 5×5×5 k-mesh for the density and further k-points of its own for the field's response): 56 s on 16 vCPUs (AMD EPYC).", "pydefect, image-charge correction: 2 s on 4 vCPUs (Intel Xeon).", "Its runs, timed or not, include those on its reference."]}}